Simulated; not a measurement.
{"formula": "Ca2AlTaO6", "space_group": "P2_1/c", "property": "dielectric response", "method": {"name": "r²SCAN perturbation theory, at 0 K", "program": "dft", "known_error": "In our tests against measurements, in r²SCAN, electronic permittivities under 5, in transition metals' compounds, were typically 10% off (4 crystals), and static ones from 20 to 40 were 16% off (20, mostly measured at room temperature)."}, "notes": ["The indices and the reflectance, at normal incidence, hold well below the gap and above the vibrations, and the polarisability is by Clausius and Mossotti's relation. A single permittivity is a mean over directions, and the single index and the reflectance follow from the mean electronic permittivity. The principal indices are listed lowest first, and the birefringence is their spread.", "Tensors have x along a and y in the plane of a and b, and a Born tensor is that of the atom at its site's listed position, with a row for each direction of the field. An element's sites are numbered in the structure's order.", "The listed frequencies are harmonic, at Γ and transverse, with each degenerate set given once. Stability away from Γ wasn't calculated.", "The values leave out spin–orbit coupling.", "The remaining notes are on the crystal's structure and ground state.", "In a wide-gap oxide of Ti, V, Nb, Ta, Mo or W, the gap in r²SCAN is typically 0 to 15% below the measured edge of absorption, by our tests."], "values": {"static_permittivity": 21.3, "electronic_permittivity": 4.0, "ionic_permittivity": 17.3, "refractive_index": 2.0, "principal_refractive_indices": [1.993, 1.999, 2.008], "birefringence": 0.014, "reflectance_below_the_gap": 0.111, "electronic_polarisability_Å3_per_formula_unit": 13.2, "static_permittivity_tensor": [[20.2, 0, 0.3], [0, 21.7, 0], [0.3, 0, 21.8]], "electronic_permittivity_tensor": [[4.02, 0, 0.02], [0, 4.0, 0], [0.02, 0, 3.99]], "born_charges_e": [{"site": "Ca", "mean": 2.46, "tensor": [[2.5, 0.11, 0.09], [0.11, 2.44, 0.03], [-0.08, 0.11, 2.44]]}, {"site": "Al", "mean": 3.81, "tensor": [[3.77, 0.24, -0.34], [-0.2, 3.84, 0.02], [0.3, 0.08, 3.81]]}, {"site": "Ta", "mean": 6.05, "tensor": [[6.09, 0.16, 0.2], [0.01, 6.0, -0.09], [-0.04, -0.05, 6.05]]}, {"site": "O1", "mean": -2.45, "tensor": [[-2.97, 0.84, -0.15], [0.89, -2.52, 0.18], [-0.19, 0.08, -1.87]]}, {"site": "O2", "mean": -2.47, "tensor": [[-2.5, -0.88, -0.18], [-0.88, -3.03, -0.28], [-0.21, -0.2, -1.87]]}, {"site": "O3", "mean": -2.46, "tensor": [[-1.96, 0.02, 0.31], [0.09, -1.8, 0.08], [0.35, 0.12, -3.63]]}], "infrared_active_frequencies_cm-1": [106, 110, 158, 162, 178, 188, 193, 216, 218, 272, 273, 281, 283, 288, 292, 325, 331, 342, 343, 362, 394, 429, 429, 437, 482, 486, 533, 618, 628, 634, 640, 641, 646], "permittivity_that_each_adds": [0.04, 0.11, 0.05, 0.0, 1.37, 1.22, 1.29, 0.67, 0.69, 2.48, 2.75, 2.19, 0.05, 0.45, 0.06, 0.06, 0.31, 0.49, 0.27, 0.19, 0.1, 0.51, 0.56, 0.52, 0.03, 0.0, 0.0, 0.0, 0.24, 0.02, 0.01, 0.27, 0.24], "other_optical_frequencies_cm-1": [145, 162, 173, 185, 187, 206, 221, 250, 255, 284, 348, 357, 369, 385, 475, 481, 488, 511, 588, 591, 596, 781, 819, 851], "highest_polar_longitudinal_frequency_cm-1": 793}, "measured": ["Measured on Ca(Al0.5Ta0.5)O3 (alloy, perovskite, P21/c): static permittivity 20 (ceramic, microwave frequency)."], "structure": {"cell": {"a": 5.362, "b": 5.424, "c": 9.298, "beta": 125.08}, "sites": [["Ca", "4e", 0.2416, 0.0359, 0.749], ["Al", "2a", 0, 0, 0], ["Ta", "2d", 0.5, 0, 0.5], ["O", "4e", 0.1707, 0.2174, 0.4628], ["O", "4e", 0.2449, 0.7091, 0.4622], ["O", "4e", 0.317, 0.0162, 0.2451]], "relaxed_in": "r²SCAN", "starting_structure": "a calculated one from the Open Quantum Materials Database"}, "ground_state": {"method": "r²SCAN", "program": "dft", "energy_above_hull_meV_per_atom": 0, "magnetic_order": "none"}, "notes_on_the_results": {"notes": ["Of the 17.3 that the ions add to the mean permittivity, 2.75 comes from the vibration at 273 cm⁻¹ (kinetic energy 62% O and 32% Ta), 2.48 from that at 272 cm⁻¹ (61% O and 30% Ta) and 2.19 from that at 281 cm⁻¹ (71% O and 21% Ta). The lowest vibration that adds 0.1 or more is at 110 cm⁻¹ (69% Ta and 24% Ca), and adds 0.11. The polar vibrations' mean frequency, weighted by what each adds and taken over inverse squares, is 248 cm⁻¹.", "The lowest optical vibration's kinetic energy is 69% Ta, 19% Ca and 10% O, and the highest one's 100% O.", "The structure's symmetry forbids piezoelectricity."]}, "run_times": {"this_property": ["r²SCAN DFPT Γ-point phonons, permittivity and Born charges with their ground state (20 atoms, 36 k-points, 144-point k-mesh for the field's response in a reduced basis): 6.6 min on 16 vCPUs (AMD EPYC)."]}}